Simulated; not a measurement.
{"material": "amorphous SiO₂/largely crystalline HfO₂ with an oxide layer of 50% Ga and 50% Zr", "family": "dipole layers between amorphous silica and largely crystalline hafnia", "design": {"dopant": "Zr", "codopant": "Ga", "share": 50}, "added_cations_1e14_per_cm2": {"Ga": 3.63, "Zr": 3.63}, "method": "Learned potentials made this structure. NEP89 quenched the two films, and PET-MAD relaxed them, and then, with every mass set to 25 u, melted the middle of the stack at 5000 K, held it at 3200 K for 4.5 ps, cooled it to 1400 K in 9 ps and then to 100 K, and relaxed it. r²SCAN at 500 eV (PAW, Γ point, dipole correction) then relaxed it for up to 12 steps, towards 0.12 eV/Å. Atoms tagged 0 stayed where the potentials put them, and those tagged 2 moved as one body. The undoped stacks' and crystalline oxides' values were calculated beforehand in the DFT code, with the same PAW files. A threshold shift is the vacuum step of a blank, which is the same stack with a layer of HfO₂, less this stack's.", "check_against_measurements": "This method missed its check: for six elements, differences between mean shifts were 0.32 V off, where 0.25 was allowed and predicting no change gives 0.44. That supports a large change's direction, and not its size. The other quantities are unchecked. No measured shift was compared for Ga. No measured shift was compared for Zr.", "limits": "There is no silicon channel, gate metal or fixed charge, and the layer was put at the interface by hand. The potentials have no explicit long-range electrostatics. PET-MAD's energies favour large dipoles more than r²SCAN's do, so it probably exaggerates differences between layers. The slab's free faces can set its gap. The melt's height is fixed by an assumed volume for each oxide, which the added thickness mostly repeats.", "note": "This is one small glass. Its step scatters from glass to glass by 0.6 to 1.2 V, depending on the layer, so only the mean of many is a prediction. A state's shares are as the DFT code divides it among the atoms, and another division would give other shares.", "zero_of_the_shifts": "The blank only adds HfO₂ to HfO₂, which should shift nothing, yet its vacuum step lies 0.26 ± 0.05 V from that of the stack with no layer, for an unknown cause. So the zero of these shifts is unsure by about that much, and those from the blank were mostly more negative than the measured ones.", "threshold_shift_of_all_cells_V": {"mean": 0.006, "standard_error": 0.062, "cells": 125, "mean_from_the_stack_with_no_layer": 0.278}, "r2SCAN": {"vacuum_step_hafnia_less_silica_eV": -1.823, "slab_gap_eV": 4.389, "highest_filled_state_shares": {"Si": 0.0, "O": 0.95, "Hf": 0.03, "Ga": 0.0, "Zr": 0.02}, "lowest_empty_state_shares": {"Si": 0.03, "O": 0.5, "Hf": 0.25, "Ga": 0.15, "Zr": 0.07}, "threshold_shift_V": -0.579, "largest_force_left_eV_per_angstrom": 0.085, "dopants": {"Ga": {"effective_coordination_number": 3.8, "oxygen_bond_angstrom": 1.855, "share_of_its_oxygens_on_Si": 0.58, "share_of_its_oxygens_on_Hf": 0.33}, "Zr": {"effective_coordination_number": 4.38, "oxygen_bond_angstrom": 2.029, "share_of_its_oxygens_on_Si": 0.28, "share_of_its_oxygens_on_Hf": 0.72}}, "Si_O_Si_bridges": 42, "oxygens_on_one_Si": 12, "O_O_bonds": 0}, "structure_from_the_learned_potentials": {"cell_angstrom": [10.5, 10.5, 29.0], "elements": "Si O O O O O Si Si Si O O Si O O O O Si O Si O O Si Si O O O Si O O Si O O Si Si O Si O Si O O Si Si Si O O O O O Si O O O O O O O O O Si O O O Si O Si O Si O O O Si O Hf Hf Hf O O O O O O O O O O O O Hf Hf Hf O O Hf Hf Hf O Hf Hf O Hf Hf O O O O O Hf O O O Hf Hf O Hf O O O Hf O Hf O O O O O O O O Hf O O O O O O Hf Hf Hf O Hf O O O O O Ga Zr Ga O Zr O Zr O O Ga O O O O O O O Ga O Zr O", "tags": "1110001011101001010110000001010001111000110010010101001010110110100101012222112221122111111211222121212111221111211122122111122222122121222111221111111111111111111111", "positions_angstrom": [[9.854, 6.655, 10.728], [9.16, 5.424, 9.898], [4.298, 10.363, 9.944], [1.648, 9.165, 5.666], [3.771, 7.743, 5.288], [7.476, 1.032, 5.929], [2.517, 3.475, 10.995], [8.667, 5.42, 8.342], [4.451, 7.324, 15.339], [1.504, 2.269, 11.277], [6.981, 1.663, 13.22], [5.131, 8.196, 6.075], [9.336, 2.528, 11.609], [7.151, 5.95, 8.222], [3.136, 3.356, 7.231], [7.147, 7.779, 12.104], [9.757, 3.975, 6.319], [0.916, 6.929, 10.377], [4.71, 3.02, 7.203], [4.041, 2.82, 11.057], [2.131, 4.118, 9.522], [0.182, 9.459, 6.282], [2.316, 7.725, 5.984], [6.136, 0.165, 7.951], [9.752, 8.157, 5.944], [8.655, 4.036, 7.508], [6.038, 0.501, 6.391], [0.305, 0.679, 12.864], [9.465, 2.635, 5.514], [2.211, 7.609, 11.025], [4.958, 1.707, 6.265], [1.26, 6.576, 5.565], [10.224, 6.617, 6.129], [3.698, 9.843, 11.337], [1.393, 5.446, 19.005], [5.511, 2.748, 10.323], [9.717, 1.938, 16.109], [5.891, 5.716, 7.233], [1.317, 1.88, 8.533], [0.708, 3.971, 7.037], [5.885, 0.01, 9.513], [5.873, 8.327, 12.914], [0.189, 0.71, 8.691], [9.818, 6.382, 7.701], [10.209, 9.91, 16.616], [0.458, 9.828, 7.858], [9.933, 0.17, 5.566], [6.261, 1.286, 10.441], [9.016, 1.282, 6.282], [2.395, 4.551, 12.194], [6.062, 6.858, 6.059], [10.398, 0.504, 10.244], [9.345, 1.273, 7.903], [4.539, 5.926, 8.125], [3.446, 7.317, 9.981], [2.402, 7.455, 7.594], [9.07, 8.035, 10.315], [9.585, 5.311, 5.391], [0.081, 1.53, 11.52], [2.411, 7.389, 12.644], [4.741, 8.423, 7.646], [4.693, 8.662, 11.877], [7.676, 0.161, 13.293], [5.104, 2.772, 8.747], [7.868, 8.796, 11.026], [5.697, 9.625, 5.568], [1.774, 3.389, 8.102], [3.501, 0.101, 12.827], [5.662, 4.224, 6.633], [3.4, 6.078, 15.382], [3.788, 7.325, 8.401], [6.754, 9.232, 9.951], [4.382, 4.507, 23.272], [7.882, 9.759, 23.291], [6.132, 1.842, 22.176], [7.882, 0.727, 21.898], [3.121, 8.029, 18.266], [9.764, 6.439, 12.287], [6.134, 8.465, 23.66], [4.383, 3.254, 21.688], [7.886, 8.508, 21.705], [6.064, 9.536, 18.906], [8.177, 4.299, 13.761], [6.13, 5.654, 23.705], [6.129, 0.408, 23.712], [1.019, 9.089, 14.568], [3.817, 0.135, 17.681], [2.534, 5.995, 17.539], [5.074, 7.776, 18.58], [9.908, 0.962, 18.071], [6.344, 7.114, 19.981], [4.382, 0.726, 21.89], [2.7, 1.879, 17.651], [0.721, 3.763, 19.708], [4.382, 9.761, 23.287], [0.882, 0.728, 21.891], [0.882, 4.508, 23.278], [7.868, 2.914, 19.606], [4.385, 8.506, 21.704], [0.264, 0.763, 14.809], [7.881, 4.506, 23.276], [4.201, 5.579, 18.676], [2.632, 0.411, 23.708], [8.005, 7.728, 17.756], [5.251, 1.192, 15.684], [6.037, 2.167, 20.084], [2.634, 7.097, 22.185], [9.629, 3.215, 23.651], [0.633, 2.764, 17.95], [1.401, 0.338, 18.379], [4.719, 3.734, 19.471], [2.122, 9.46, 17.032], [9.635, 8.467, 23.661], [7.921, 8.686, 19.645], [9.33, 4.459, 19.714], [9.228, 7.141, 19.981], [7.883, 5.982, 21.892], [9.632, 1.845, 22.18], [2.131, 4.161, 16.55], [9.634, 7.098, 22.186], [2.634, 5.655, 23.706], [1.254, 7.494, 16.771], [9.742, 2.006, 20.006], [9.164, 10.028, 19.166], [2.726, 2.845, 19.605], [2.634, 3.215, 23.643], [0.878, 3.255, 21.694], [9.633, 0.41, 23.712], [2.632, 1.844, 22.174], [7.882, 3.255, 21.691], [3.967, 3.136, 14.106], [9.632, 5.655, 23.706], [0.884, 5.98, 21.892], [4.633, 2.612, 17.855], [0.883, 8.505, 21.704], [0.082, 3.773, 16.164], [0.882, 9.762, 23.287], [6.133, 7.097, 22.184], [6.131, 3.213, 23.645], [5.875, 0.71, 17.583], [8.75, 10.383, 14.454], [7.768, 1.648, 18.057], [4.384, 5.98, 21.887], [2.632, 8.467, 23.658], [0.471, 5.527, 14.698], [7.844, 3.251, 12.304], [4.912, 1.469, 13.901], [0.449, 7.36, 15.14], [8.258, 10.12, 11.886], [8.48, 8.935, 16.136], [0.978, 2.945, 14.466], [2.424, 4.377, 14.186], [5.423, 7.273, 14.034], [6.767, 4.492, 18.972], [2.58, 8.963, 13.627], [6.932, 9.96, 16.469], [3.562, 8.723, 15.242], [2.031, 0.798, 15.893], [6.535, 3.723, 11.086], [5.359, 7.343, 16.672], [9.069, 7.344, 14.914], [6.284, 9.781, 13.591], [9.176, 5.753, 13.81], [9.295, 5.036, 17.036], [8.361, 5.844, 18.609], [2.212, 9.276, 11.037]]}, "structure_after_r2SCAN": {"cell_angstrom": [10.5, 10.5, 29.0], "elements": "Si O O O O O Si Si Si O O Si O O O O Si O Si O O Si Si O O O Si O O Si O O Si Si O Si O Si O O Si Si Si O O O O O Si O O O O O O O O O Si O O O Si O Si O Si O O O Si O Hf Hf Hf O O O O O O O O O O O O Hf Hf Hf O O Hf Hf Hf O Hf Hf O Hf Hf O O O O O Hf O O O Hf Hf O Hf O O O Hf O Hf O O O O O O O O Hf O O O O O O Hf Hf Hf O Hf O O O O O Ga Zr Ga O Zr O Zr O O Ga O O O O O O O Ga O Zr O", "tags": "1110001011101001010110000001010001111000110010010101001010110110100101012222112221122111111211222121212111221111211122122111122222122121222111221111111111111111111111", "positions_angstrom": [[9.784, 6.604, 10.721], [9.131, 5.357, 9.894], [4.227, 10.336, 9.899], [1.648, 9.165, 5.666], [3.771, 7.743, 5.288], [7.476, 1.032, 5.929], [2.462, 3.438, 11.0], [8.667, 5.42, 8.342], [4.195, 7.188, 15.268], [1.441, 2.236, 11.292], [6.85, 1.565, 13.196], [5.131, 8.196, 6.075], [9.278, 2.416, 11.685], [7.151, 5.95, 8.222], [3.136, 3.356, 7.231], [7.006, 7.684, 12.08], [9.757, 3.975, 6.319], [0.83, 6.875, 10.331], [4.71, 3.02, 7.203], [3.983, 2.764, 11.057], [2.108, 4.102, 9.533], [0.182, 9.459, 6.282], [2.316, 7.725, 5.984], [6.136, 0.165, 7.951], [9.752, 8.157, 5.944], [8.655, 4.036, 7.508], [6.038, 0.501, 6.391], [0.279, 0.502, 12.799], [9.465, 2.635, 5.514], [2.122, 7.572, 10.954], [4.958, 1.707, 6.265], [1.26, 6.576, 5.565], [10.224, 6.617, 6.129], [3.587, 9.78, 11.261], [1.039, 5.244, 18.896], [5.457, 2.705, 10.324], [9.433, 1.759, 16.016], [5.891, 5.716, 7.233], [1.317, 1.88, 8.533], [0.708, 3.971, 7.037], [5.822, -0.032, 9.496], [5.71, 8.229, 12.866], [0.189, 0.71, 8.691], [9.818, 6.382, 7.701], [10.001, 9.722, 16.548], [0.458, 9.828, 7.858], [9.933, 0.17, 5.566], [6.186, 1.23, 10.448], [9.016, 1.282, 6.282], [2.313, 4.509, 12.196], [6.062, 6.858, 6.059], [10.358, 0.474, 10.224], [9.345, 1.273, 7.903], [4.539, 5.926, 8.125], [3.391, 7.247, 9.964], [2.402, 7.455, 7.594], [8.96, 7.957, 10.308], [9.585, 5.311, 5.391], [0.041, 1.45, 11.525], [2.277, 7.394, 12.576], [4.741, 8.423, 7.646], [4.581, 8.599, 11.795], [7.512, 0.052, 13.249], [5.104, 2.772, 8.747], [7.74, 8.701, 11.004], [5.697, 9.625, 5.568], [1.774, 3.389, 8.102], [3.348, 0.006, 12.766], [5.662, 4.224, 6.633], [3.161, 5.929, 15.271], [3.788, 7.325, 8.401], [6.649, 9.155, 9.914], [4.043, 4.22, 23.13], [7.543, 9.472, 23.148], [5.793, 1.555, 22.033], [7.543, 0.44, 21.756], [2.767, 7.842, 18.241], [9.688, 6.384, 12.281], [5.795, 8.178, 23.518], [4.044, 2.967, 21.545], [7.547, 8.221, 21.563], [5.766, 9.3, 18.816], [8.036, 4.161, 13.758], [5.791, 5.367, 23.563], [5.79, 0.121, 23.569], [0.808, 8.958, 14.498], [3.541, -0.073, 17.61], [2.205, 5.816, 17.472], [4.714, 7.568, 18.545], [9.624, 0.767, 17.956], [6.047, 6.849, 19.85], [4.043, 0.439, 21.748], [2.415, 1.654, 17.577], [0.387, 3.546, 19.584], [4.043, 9.474, 23.145], [0.543, 0.441, 21.749], [0.543, 4.221, 23.136], [7.53, 2.675, 19.469], [4.045, 8.219, 21.562], [0.045, 0.619, 14.731], [7.542, 4.219, 23.134], [3.855, 5.383, 18.612], [2.293, 0.124, 23.566], [7.743, 7.496, 17.636], [5.018, 0.989, 15.579], [5.708, 1.897, 19.94], [2.295, 6.81, 22.042], [9.29, 2.928, 23.509], [0.346, 2.577, 17.824], [1.118, 0.153, 18.333], [4.399, 3.51, 19.352], [1.813, 9.262, 16.977], [9.296, 8.18, 23.519], [7.613, 8.452, 19.514], [8.987, 4.214, 19.583], [8.903, 6.888, 19.862], [7.544, 5.695, 21.75], [9.292, 1.558, 22.037], [1.818, 4.04, 16.454], [9.295, 6.811, 22.044], [2.295, 5.368, 23.563], [0.983, 7.313, 16.65], [9.414, 1.764, 19.871], [8.822, 9.799, 18.981], [2.405, 2.646, 19.499], [2.294, 2.928, 23.501], [0.539, 2.968, 21.552], [9.294, 0.123, 23.57], [2.293, 1.557, 22.032], [7.543, 2.968, 21.548], [3.748, 2.989, 14.103], [9.293, 5.368, 23.564], [0.545, 5.692, 21.749], [4.324, 2.417, 17.731], [0.544, 8.218, 21.562], [-0.23, 3.604, 16.048], [0.543, 9.474, 23.144], [5.794, 6.81, 22.042], [5.792, 2.926, 23.502], [5.596, 0.473, 17.481], [8.573, 10.242, 14.406], [7.467, 1.441, 17.916], [4.045, 5.693, 21.745], [2.293, 8.18, 23.516], [0.239, 5.378, 14.616], [7.741, 3.11, 12.303], [4.747, 1.372, 13.811], [0.246, 7.221, 14.987], [8.126, 10.034, 11.849], [8.257, 8.746, 16.087], [0.734, 2.772, 14.397], [2.208, 4.218, 14.176], [5.218, 7.198, 13.993], [6.415, 4.243, 18.844], [2.388, 8.938, 13.58], [6.662, 9.722, 16.38], [3.315, 8.589, 15.199], [1.775, 0.62, 15.839], [6.482, 3.671, 11.09], [5.037, 7.17, 16.644], [8.853, 7.222, 14.825], [6.118, 9.69, 13.528], [8.976, 5.647, 13.733], [8.953, 4.827, 16.917], [8.007, 5.609, 18.492], [2.118, 9.231, 10.884]]}, "run_times": ["melt and quench of 2 cells with the learned potential PET-MAD, 64 runs (166 atoms): 2,154 to 4,766 s each on 4 vCPUs (AMD EPYC, Intel Xeon).", "r²SCAN relaxation, 128 runs (166 atoms): 99 to 749 s each on 16 vCPUs (AMD EPYC, Intel Xeon).", "HSE06 single point, 4 runs (166 atoms): 464 to 892 s each on 16 vCPUs (AMD EPYC, Intel Xeon)."]}